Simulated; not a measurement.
{"formula": "CaSnF6", "space_group": "R-3", "property": "point defect", "of": {"defect": "interstitial H"}, "method": {"name": "DD-RSH-CAM supercell at one k-point, with the atoms held where r²SCAN left them after a search in PBEsol, and corrected for its size", "program": "VASP 6.6.1, with our DFT code for the band gap and the permittivities, and pydefect 0.10.1 for the correction", "known_error": "Hydrogen's levels were 0.13 eV from measured ones on average in eight semiconductors, though in wide gaps it came out deep where a shallow state is also seen."}, "notes": ["Charges from +1 to −1 were calculated, in a supercell of 48 atoms whose images lie 10.0 Å apart. There, at one mean-value k-point, away from Γ, VASP relaxed ten defect structures with PBEsol, and then, with r²SCAN, the best at each charge that the defect held. A relaxation stops, often at its first step in the second functional, once it is predicted to gain under 4 meV more in the first or 8 meV in the second, and that gain is counted. One that runs out of steps may have up to 50 meV left. The size correction (after Kumagai and Oba) uses a static permittivity of 4.6 to 4.9 by axis.", "VASP then ran DD-RSH-CAM on three of the defect's structures and on the perfect cell, with the atoms held. Those are the states that were stable in r²SCAN or might become so, and the hybrid hasn't tested any other charge. The valence-band top is the perfect cell's highest level, moved by r²SCAN's step from its k-point to the true top, and the gap of 13.2 eV is DD-RSH-CAM's by our DFT code. These values leave out spin–orbit coupling, which hardly changes the ground state's gap. DD-RSH-CAM's share of exact exchange falls from 100% at short range to 52% at long range, which is the inverse of the crystal's electronic permittivity, and is half way between at 0.3 Å.", "Only its likeliest places were calculated, so a lower one may have been missed. Only the nearest neighbours are listed, so longer bonds may be left out.", "In our tests on seven alkali halides, DD-RSH-CAM's gap was within 0.45 eV of the measured one in five, and 0.8 and 1.3 eV too wide in the two fluorides. So this gap may be too wide, and levels may lie nearer one edge or both than is given.", "The remaining notes are on the crystal's structure and ground state.", "The gap of a halide in r²SCAN is typically 25 to 35% too narrow, by our tests."], "caution": "Some of these results are doubtful; see the notes after them.", "structure": {"cell": {"a": 5.678, "c": 14.707}, "sites": [["Ca", "3a", 0, 0, 0], ["Sn", "3b", 0, 0, 0.5], ["F", "18f", 0.0237, 0.4214, 0.2442]], "relaxed_in": "r²SCAN", "starting_structure": "a calculated one from the Materials Project"}, "values": {"host_band_gap_eV": 13.23, "stable_charges": [1, -1], "transition_levels": [{"charges": "+1/-1", "above_valence_band_eV": 9.9, "below_conduction_band_eV": 3.33}]}, "ground_state": {"method": "r²SCAN", "program": "our DFT code", "energy_above_hull_meV_per_atom": 0, "magnetic_order": "none"}, "notes_on_the_results": {"notes": ["As the Fermi level rises through the gap, the defect's charge goes from +1 to −1. (+1/−1) lies 9.90 eV above the valence-band top and 3.33 eV below the conduction-band bottom. It takes more than one electron at once (negative U), and there the charge 0 lies 0.36 eV higher.", "Counting from the valence-band top, the study from r²SCAN's energies, in HSE06's gap of 8.1 eV, has (+1/−1) at 6.23 eV. That puts (+1/−1) 1.92 eV below HSE06's conduction-band bottom.", "At a charge of +1, it has 2 F at 1.13 to 1.18 Å. At a charge of −1, it has 1 Sn at 1.69 Å.", "At a charge of −1, DD-RSH-CAM leaves a force of 1.3 eV/Å, net of any in the perfect cell, on an atom, so that state might gain up to some tenths of an eV by relaxing."]}, "run_times": {"this_property": ["Our DFT code, r²SCAN DFPT permittivity and Born charges with their ground state (8 atoms, 4×4×4 k-mesh, further k-points of its own for the field's response): 18 s on 4 vCPUs (AMD EPYC).", "Our DFT code, RPA@r²SCAN dielectric matrix at one q-point with its ground state (8 atoms, 4 k-points, 1,228 empty bands, 150 eV screening cutoff): 9 s on 16 vCPUs (AMD EPYC).", "Our DFT code, DD-RSH-CAM single point (8 atoms, 50 k-points): 19 s on 16 vCPUs (AMD EPYC).", "Our DFT code, r²SCAN single point (8 atoms, 4×4×4 k-mesh): 5 s on 4 vCPUs (AMD EPYC).", "Our DFT code, HSE06 single point (8 atoms, 50 k-points): 15 s on 16 vCPUs (AMD EPYC).", "Our DFT code, r²SCAN single point with band energies (8 atoms, 5×5×5 k-mesh, bands at 4 k-points): 6 s on 4 vCPUs (AMD EPYC).", "Our DFT code, r²SCAN DFPT Γ-point phonons, permittivity and Born charges with their ground state (8 atoms, 4×4×4 k-mesh, further k-points of its own for the field's response): 10 s on 16 vCPUs (AMD EPYC).", "pydefect, finite-size charge corrections, 13 runs: 2 to 3 s each on 4 vCPUs (AMD EPYC), summing to 34 s.", "Its runs, timed or not, include those on the perfect crystal, and the semilocal search for the defect's structures."]}}